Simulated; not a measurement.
{"formula": "In6Al7", "space_group": "R-3m", "property": "plasma frequency and Fermi velocity", "method": {"name": "r²SCAN", "program": "The DFT code and BoltzTraP2 26.3.1", "known_error": "In our tests on 28 metals, its plasma frequencies missed the measured ones by 13% in the median and were mostly too high, most of all in the magnets Fe and FeSn, at 1.7 and 2.6 times the measured."}, "notes": ["BoltzTraP2 interpolated the bands from 4336 irreducible k-points. The sums over the Fermi surface are at 300 K, without spin–orbit coupling. The plasma frequency is Drude's, unscreened. All electrons are taken to have one mean free path λ, which isn't calculated. Correlations that make electrons heavier are left out."], "values": {"plasma_frequency_eV": 8.78, "rms_fermi_velocity_1e5_m_per_s": 12.1, "resistivity_times_mean_free_path_1e-16_ohm_m2": 8.04, "lowest_plasma_frequency_eV": 8.55, "highest_plasma_frequency_eV": 8.9, "resistivity_times_mean_free_path_along_best_axis_1e-16_ohm_m2": 7.92, "resistivity_times_mean_free_path_along_worst_axis_1e-16_ohm_m2": 8.29}, "structure": {"cell": {"a": 5.594, "c": 30.057}, "sites": [["In", "6c", 0, 0, 0.1658], ["In", "6c", 0, 0, 0.3429], ["In", "6c", 0, 0, 0.4494], ["Al", "3a", 0, 0, 0], ["Al", "18h", 0.1665, 0.8335, 0.744]], "relaxed_in": "r²SCAN", "starting_structure": "a calculated one from the Alexandria database"}, "ground_state": {"method": "r²SCAN", "program": "dft", "energy_above_hull_meV_per_atom": 138, "magnetic_order": "none"}, "notes_on_the_results": {"notes": ["The plasma frequency is 8.90 eV in the ab plane and 8.55 along c, with a root mean square of 8.78. On their own k-mesh, these sums have 0.42 states per eV and atom at the Fermi level.", "The resistivity times λ is 7.92 × 10⁻¹⁶ Ω m² in the ab plane and 8.29 along c, with a harmonic mean of 8.04."]}, "run_times": {"this_property": ["r²SCAN single point with band energies, 13 runs (13 atoms, 196 k-points): from 9 s (bands at 320 k-points) to 64 s (bands at 1,445 k-points) on 16 vCPUs, summing to 5.2 min.", "BoltzTraP2, band interpolation and Boltzmann transport, 5 runs (13 atoms, 10 bands): from 14 s (42 irreducible k-points) to 41 s (1,572 irreducible k-points) on 4 vCPUs (AMD EPYC), summing to 2.4 min.", "BoltzTraP2, band interpolation and Boltzmann transport (13 atoms, 10 bands, 4,336 irreducible k-points): 82 s on 32 vCPUs (Intel Xeon).", "Together these used 2.3 vCPU-hours."]}}